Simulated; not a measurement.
{"formula": "BiNi2Te3", "space_group": "P-3m1", "property": "band gap", "method": {"name": "HSE06, without phonons or spin–orbit coupling", "program": "dft", "known_error": "In our tests HSE06 closed several narrow gaps, of up to 0.3 eV, and an optical one of 0.75 eV. A zero can also be false where the real crystal has a lower symmetry."}, "notes": ["The calculation keeps the crystal's symmetry, so it could miss a gap that needs orbitals or charges to order, or atoms to pair."], "structure": {"cell": {"a": 7.719, "c": 5.37}, "sites": [["Bi", "2d", "1/3", "2/3", 0.2796], ["Ni", "1a", 0, 0, 0], ["Ni", "3e", 0.5, 0, 0], ["Te", "6i", 0.1714, 0.8286, 0.7654]], "relaxed_in": "r²SCAN+rVV10", "starting_structure": "a calculated one from the Alexandria database"}, "values": {"band_gap_eV": 0.0, "band_gap_with_spin_orbit_eV": null}, "ground_state": {"method": "r²SCAN+rVV10", "program": "dft", "energy_above_hull_meV_per_atom": 16, "band_gap_eV": 0.0, "band_gap_with_spin_orbit_eV": 0.0, "magnetic_order": "none"}, "notes_on_the_results": {"notes": ["HSE06 with spin–orbit coupling wasn't run, since so plain a metal would have no gap with it either.", "The remaining notes are on the crystal's structure and ground state.", "The crystal lies 16 meV per atom above another structure of this formula, one built by analogy with a form of Ni₂Te₃Se, in space group C2/m."]}, "run_times": {"this_property": ["HSE06 single point with band energies (12 atoms, 60 k-points, bands at 10 k-points): 81 s on 16 vCPUs (AMD EPYC).", "HSE06 single point (12 atoms, 60 k-points): 29 s on 16 vCPUs (AMD EPYC).", "Together these used 29 vCPU-minutes."]}}